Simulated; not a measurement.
{"formula": "La3Fe", "space_group": "Cmcm", "property": "electric field gradients and quadrupole couplings", "method": {"name": "r²SCAN", "program": "dft", "known_error": "In our tests on 74 crystals, none a known magnet or with a U, 83 quadrupole couplings lay typically 10% from the measured ones, but small ones can be far off, and in four salts with nearly degenerate d orbitals Fe's Mössbauer splittings were mostly 1.6 to 3 times too large."}, "notes": ["The gradients are for atoms at rest. Vzz is the tensor's principal value of largest size. A coupling is the size of eQVzz/h, for the isotope's tabulated quadrupole moment Q (Stone, IAEA, INDC(NDS)-0833, 2021). A site's number counts its element's sites in the structure's order.", "The gradients are those of the magnetic state, whose order, uneven filling of the orbitals or slight distortion can give a site a gradient or an asymmetry that the structure's symmetry forbids. Where it makes a site's atoms differ, the largest is given. An NQR line leaves out the hyperfine field of that order, which would split it.", "The remaining notes are on the crystal's structure and ground state.", "r²SCAN puts the magnetic metals Cr, Fe and Co too low in energy beside many of their compounds, so one that has been made can seem unstable, most of all where that element is among its competing phases.", "r²SCAN can give a metal moments that are too large, or that the real one lacks, and can choose the wrong order."], "caution": "Some of these results are doubtful; see the notes after them.", "structure": {"cell": {"a": 4.011, "b": 12.588, "c": 9.956}, "sites": [["La", "4c", 0, 0.0773, 0.25], ["La", "8f", 0, 0.3593, 0.0718], ["Fe", "4c", 0, 0.7513, 0.25]], "relaxed_in": "r²SCAN", "starting_structure": "a calculated one from the Alexandria database"}, "values": {"sites": {"La1": {"Vzz_1e21_V_per_m2": 5.45, "asymmetry": 0.14, "Vzz_axis": "along c", "isotope": "139La", "quadrupole_coupling_size_MHz": 27.1, "highest_NQR_line_MHz": 5.81}, "La2": {"Vzz_1e21_V_per_m2": 4.86, "asymmetry": 0.49, "Vzz_axis": "at 72° to its shortest bond (to Fe)", "isotope": "139La", "quadrupole_coupling_size_MHz": 24.2, "highest_NQR_line_MHz": 5.06}, "Fe": {"Vzz_1e21_V_per_m2": -1.17, "asymmetry": 0.37}}}, "ground_state": {"method": "r²SCAN", "program": "dft", "energy_above_hull_meV_per_atom": 159, "magnetic_order": "antiferromagnetic"}, "notes_on_the_results": {"notes": ["At Fe, a coarser mesh of k-points may change the gradient by up to a quarter, or by 0.04 × 10²¹ V/m² where it is small.", "The remaining notes are on the crystal's structure and ground state.", "The crystal's relaxation began in space group P2_1/m with 8 atoms in the primitive cell, and ended within 0.03 Å of the higher symmetry of space group Cmcm.", "Another structure of this formula, one built by analogy with a form of La₃Ni, in space group Pnma, lies 9 meV per atom below the crystal."]}, "run_times": {"this_property": ["r²SCAN single point with electric field gradients, 2 runs (8 atoms, spin-polarised): 93 s (800 k-points) and 4.7 min (1,600 k-points) on 16 vCPUs (AMD EPYC)."]}}